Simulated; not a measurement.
{"step": "CCHCHC(CH)CHC* + O* → CCHCHC(C)CHC* + OH*", "face": "Rh(111)", "about": "Part of a network of reactions for the thermal atomic layer deposition of Rh on itself. The slab was cut from the crystal at rev-vdW-DF2's lattice (a = 3.811 Å), and is 6.6 Å thick, with its lowest 50% of atoms held. In rev-vdW-DF2's tests of this slab with Cl, CO and an adatom, a finer k-mesh than the energies' moved an energy of adsorption by up to 0.01 eV (0.6%), a wider cell (where the site was the same) by 0.04 eV (2.1%), and more held layers by 0.06 eV (3.0%), where the percentages are of those energies' mean size. The clean slab has no moment in rev-vdW-DF2, but r²SCAN+rVV10 has a magnetic state that is 3 meV an atom lower, which isn't used.", "method": "Plane-wave PAW DFT in our DFT code. rev-vdW-DF2 made the structures and vibrations, from starts that learned potentials proposed, and r²SCAN+rVV10, optB88-vdW and RPBE are single points on those structures. optB88-vdW is close kin to rev-vdW-DF2, so their agreement shows little, and RPBE has no dispersion, so it binds large fragments too weakly. A star marks what is adsorbed. Each fragment is alone in its cell on a clean face, where a film that grows is crowded and rough. Energies are electronic, with no zero-point energy unless they say so. The slab is Rh64, with its lowest 32 atoms held, in a cell of 1.01 nm² by 25 Å, with a dipole correction. Its k-mesh is 2×2 shifted for structures and 3×3 shifted for energies, which are extrapolated from a Gaussian smearing of 0.2 eV. Each energy had a search for lower electronic states. rev-vdW-DF2's also tested for a magnet, and the other methods have spin only where it found one. Wavenumbers are with the slab held still, so by the reduced mass the stretch of a bond to one of its atoms is too low, by up to about half where that atom is much the lighter. Reactants and products are each at their lowest found, and apart, from runs that aren't among those timed here. Atoms count as bonded within 1.22 times the sum of their covalent radii plus 0.1 Å, and hollows of different stacking aren't told apart.", "search": "The learned potential PET-MAD began 18 scans and 40 guesses with the bonds half made, and refined the lowest, which it also tried at 24 other places. Another learned potential climbed from 32 copies of the lowest tops. DFT tried 3 of the lowest paths, and a lower one may exist. Moves between sites and conformers are taken to be faster than the step. One calculator jumped between all these structures, which is the likely cause of any warning on its trajectory's energy.", "known_errors": ["Against 15 barriers of small molecules on Ru, Rh, Ir and NiAl, derived from measurements (three are those of functionals that match molecular beams, one of them RPBE), the mean absolute error was 0.41 eV (46% of the mean size) in rev-vdW-DF2, 0.50 (55%) in r²SCAN+rVV10, 0.35 (39%) in optB88-vdW and 0.16 (18%) in RPBE. On average rev-vdW-DF2 put the 7 from the gas 0.56 eV (77%) too low, the 5 splittings on the surface 0.29 eV (31%) too low and the 3 recombinations 0.28 eV (22%) too high. In rev-vdW-DF2, 29 differences between them of over 0.2 eV (0.87 on average) were 58% off, and 86% had the right sign. So rev-vdW-DF2 missed our pass mark (0.2 eV and 25%, with differences under 50% off and 85% right in sign). RPBE met it. Trends between faces are barely tested. No measured case had a halogen, a precursor or a large ligand, or was on Mo or a silicide.", "A random 162 steps were searched again on PET-MAD alone, about three times as hard and from another seed. In rev-vdW-DF2 its top was over 0.1 eV lower (about 14% of a typical barrier) in 24, and that much higher in 11. Only 10 of the lower ones were converged saddles that lead to the products, and those were at most 0.5 eV lower.", "As a test of the program alone, VASP made r²SCAN+rVV10 single points on the same structures for 1099 steps of smaller fragments without spin. Its barriers differed from our DFT code's by a mean 0.004 eV (0.6% of their mean size), and by at most 0.03."], "outcome": "The top is a saddle that was converged on DFT's forces, with a negative curvature along its mode. DFT relaxations from its two sides gave the structures before and after it. Those could stop at 0.05 eV/Å, so either may be a shelf and no true minimum.", "top_above_the_reactants_eV": {"rev-vdW-DF2": 1.45, "r²SCAN+rVV10": 1.57, "optB88-vdW": 1.43, "RPBE": 1.28, "range": "0.29 eV, 20% of their mean size (0.14 eV without RPBE)"}, "reaction_energy_eV": {"rev-vdW-DF2": 0.14, "r²SCAN+rVV10": 0.12, "optB88-vdW": 0.1, "RPBE": 0.01, "range": "0.13 eV, of values near zero (0.04 eV without RPBE)", "signs": "too near zero to tell"}, "rates": {"about": "By transition-state theory, at kT/h over the highest in free energy of the top and the two sides, with no tunnelling, diffusion or count of equivalent paths. Where two fragments meet, a constant is per site, and is to be multiplied by both coverages. The adsorbate's atoms vibrate harmonically on a rigid slab, with imaginary modes and those under 50 cm⁻¹ raised to that, which understates the entropy of what is loosely bound.", "°C": [200, 300, 400], "forward": {"rev-vdW-DF2_zero_point_change_to_the_top_eV": -0.16, "rev-vdW-DF2_prefactor_over_the_top_at_300_°C_per_s": "3.2e+13", "log10_rate_constant_per_s": {"rev-vdW-DF2": [-0.3, 2.2, 4.0], "r²SCAN+rVV10": [-1.6, 1.1, 3.0], "optB88-vdW": [-0.1, 2.4, 4.1], "RPBE": [1.5, 3.6, 5.2], "range": [3.1, 2.5, 2.2], "range_without_RPBE": [1.5, 1.3, 1.1]}}, "backward": {"rev-vdW-DF2_zero_point_change_to_the_top_eV": -0.15, "rev-vdW-DF2_prefactor_over_the_top_at_300_°C_per_s": "5.3e+12", "log10_rate_constant_per_s": {"rev-vdW-DF2": [0.3, 2.5, 4.0], "r²SCAN+rVV10": [-1.3, 1.2, 2.9], "optB88-vdW": [0.2, 2.4, 3.9], "RPBE": [0.7, 2.8, 4.3], "range": [2.0, 1.6, 1.4], "range_without_RPBE": [1.6, 1.3, 1.1]}}}, "in_rev-vdW-DF2": {"apart": {"CCHCHC(CH)CHC*": "C to 3 Rh (×2); C to 1 Rh (×4); C to 2 Rh", "O*": "O to 3 Rh", "CCHCHC(C)CHC*": "C to 3 Rh (×3); C to 1 Rh (×2)", "OH*": "O to 3 Rh"}, "along_the_path": {"before": {"eV_against_the_top_on_the_structures_mesh": -1.09, "parting_C7–H8_Å": 1.1, "forming_H8–O12_Å": 2.35, "bonded": "C to 3 Rh (×3); C to 1 Rh (×2); O to 3 Rh"}, "top": {"eV_against_the_top_on_the_structures_mesh": 0.0, "parting_C7–H8_Å": 1.41, "forming_H8–O12_Å": 1.28, "bonded": "C to 3 Rh (×3); C to 1 Rh (×2); O to 3 Rh"}, "after": {"eV_against_the_top_on_the_structures_mesh": -1.09, "parting_C7–H8_Å": 2.82, "forming_H8–O12_Å": 0.98, "bonded": "C to 3 Rh (×3); C to 1 Rh (×2); O to 2 Rh"}}, "at_the_top": {"bonds_to_the_slab_Å": {"C1–Rh(s)": [1.96, 1.98, 2.04], "C6–Rh(s)": [2.25], "C7–Rh(s)": [1.98, 2.13, 2.17], "C9–Rh(s)": [2.27], "C11–Rh(s)": [1.95, 2.01, 2.04], "O12–Rh(s)": [2.02, 2.17, 2.23]}, "own_bonds_Å": {"C1–C2": 1.44, "C2–C4": 1.36, "C4–C6": 1.47, "C6–C7": 1.46, "C6–C9": 1.47, "C9–C11": 1.43}, "bader_charge_e": -1.42, "bader_charges_e": {"C1": -0.32, "C2": 0.01, "C4": -0.0, "C6": -0.04, "C7": -0.42, "C9": -0.05, "C11": -0.34, "O12": -0.85}, "work_function_eV": {"clean": 5.43, "with_it": 4.68}, "d_band_centre_of_the_bonded_atoms_when_clean_eV": -1.77, "largest_move_of_a_slab_atom_Å": 0.2, "wavenumbers_cm-1": "1698i 141 222 232 257 277 316 352 373 405 433 440 452 492 509 545 600 623 717 764 784 867 900 905 1080 1100 1131 1144 1181 1303 1323 1349 1502 3055 3056 3073", "structure_Å": "C1 0.00 0.00 1.36; C2 0.19 0.13 2.78; H3 -0.58 -0.24 3.46; C4 1.31 0.75 3.21; H5 1.48 0.98 4.27; C6 2.35 1.09 2.23; C7 3.04 0.07 1.45; H8 3.69 -1.11 1.86; C9 3.08 2.37 2.20; H10 2.89 3.14 2.96; C11 4.19 2.38 1.31; O12 4.32 -2.17 1.50; Rh(s) 0.10 -1.52 0.10; Rh(s) -1.24 0.86 0.11; Rh(s) 1.45 0.84 0.19; Rh(s) 2.80 -1.54 0.07; Rh(s) 4.26 0.80 0.08; Rh(s) 2.75 3.17 0.10; Rh(s) 5.55 3.17 0.14; Rh(s) 4.17 -3.85 0.05; Rh(s) 5.57 -1.53 0.05"}}, "run_times": ["a search for a fragment's poses with the learned potential PET-MAD (75 atoms): 697 s on 16 vCPUs (Intel Xeon).", "a search for a step's saddles with the learned potential PET-MAD (76 atoms): 1,391 s on 16 vCPUs (Intel Xeon).", "rev-vdW-DF2 search for a saddle and its ends in our DFT code, with the learned potential PET-MAD choosing the steps, 2 runs (76 atoms): 411 to 487 s each on 16 vCPUs (AMD EPYC).", "rev-vdW-DF2 relaxation of a slab in our DFT code (64 atoms): 27 s on 16 vCPUs (AMD EPYC).", "rev-vdW-DF2 single point on a slab in our DFT code, with a search for lower electronic states, 3 runs (64 to 76 atoms): 18 to 1,316 s each on 16 vCPUs (AMD EPYC, Intel Xeon).", "r²SCAN+rVV10 single point on a slab in our DFT code, with a search for lower electronic states, 2 runs (64 to 76 atoms): 101 to 200 s each on 16 vCPUs (AMD EPYC).", "optB88-vdW single point on a slab in our DFT code, with a search for lower electronic states, 2 runs (64 to 76 atoms): 40 to 57 s each on 16 vCPUs (AMD EPYC).", "RPBE single point on a slab in our DFT code, with a search for lower electronic states, 2 runs (64 to 76 atoms): 29 to 62 s each on 16 vCPUs (AMD EPYC).", "searches for saddles and their ends with a learned potential, and not DFT (76 atoms): 13 s on one shared H100.", "rev-vdW-DF2 force constants of an adsorbate by finite differences in our DFT code, 2 runs (76 atoms): 801 to 2,342 s each on 16 vCPUs (AMD EPYC, Intel Xeon)."]}